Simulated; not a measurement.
{"formula": "Nb3O7Cl", "space_group": "Pnma", "property": "spin–orbit splittings at the band edges", "method": {"name": "r²SCAN with spin–orbit coupling", "program": "dft", "known_error": "In our tests on 11 semiconductors with no atom heavier than tellurium, r²SCAN's split-off energies were typically 5% under the measured ones (in Carrier and Wei, arXiv:cond-mat/0403409), while its gaps are usually too narrow, and its spin splittings have had only one test against measurement (Sakano et al., arXiv:1205.3005)."}, "notes": ["The bands, and so the gap, were made self-consistent with spin–orbit coupling, with no atom moved.", "The crystal has an inversion, which with time reversal keeps every level twofold, so no band's spins are split.", "The remaining notes are on the crystal's structure and ground state.", "The gap in r²SCAN is typically 20 to 30% too narrow, by our tests."], "values": {"r²SCAN_gap_without_the_coupling_eV": 2.52, "r²SCAN_gap_with_the_coupling_eV": 2.51, "valence_top_at": "Γ", "conduction_bottom_at": "Γ", "valence_spin_splitting_meV": 0, "valence_spin_splitting_coefficient_α_eV_Å": 0, "conduction_spin_splitting_meV": 0, "conduction_spin_splitting_coefficient_α_eV_Å": 0}, "structure": {"cell": {"a": 15.595, "b": 10.953, "c": 3.847}, "sites": [["Nb", "4c", 0.0307, 0.25, 0.0474], ["Nb", "8d", 0.164, 0.5361, 0.0011], ["O", "4c", 0.0242, 0.25, 0.5137], ["O", "8d", 0.0668, 0.6253, 0.9943], ["O", "8d", 0.1139, 0.1163, 0.0056], ["O", "8d", 0.2001, 0.5298, 0.5021], ["Cl", "4c", 0.2587, 0.25, 0.5066]], "relaxed_in": "r²SCAN", "starting_structure": "a measured one from the Crystallography Open Database"}, "ground_state": {"method": "r²SCAN", "program": "dft", "energy_above_hull_meV_per_atom": 0, "magnetic_order": "none"}, "notes_on_the_results": {"notes": ["Without the coupling, neither edge is a threefold level that lies clear of the other bands, so no split-off energy is given."]}, "run_times": {"this_property": ["r²SCAN+SOC single point with band energies (44 atoms, 20 k-points, with a search for the band edges over many further k-points): 47 s on 16 vCPUs (AMD EPYC)."]}}